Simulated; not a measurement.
{"formula": "CuI", "space_group": "F-43m", "property": "relaxed structure and ground state", "method": {"name": "BEEF-vdW", "program": "VASP 6.6.1", "in_general": "The crystal is relaxed with density functional theory in VASP, a plane-wave PAW code, using BEEF-vdW, a nonlocal van der Waals functional that was trained on molecules, solids and surfaces, with spin. DFT starts from a learned potential's guess (PET-MAD or PET-OMat) where that lies near the starting structure, and from the starting structure too where the guess goes far. A few collinear magnetic orders are tried wherever a moment survives, and the relaxation keeps the starting symmetry unless such an order lowers it. All this is at 0 K, for perfectly ordered crystals, without zero-point energy, spin–orbit coupling or a Hubbard U. VASP gives the energies, forces and stresses, and our own optimiser moves the atoms and the cell, with the stress corrected for the finite cutoff.", "caveats": ["Spin–orbit coupling, which is left out, may narrow this gap. In our tests on 207 iodides, pooled over methods from PBE and r²SCAN to hybrids and G₀W₀, it took 0.2 eV off the gap in the median, and up to 0.5."]}, "values": {"volume_Å3_per_atom": 29.31, "density_g_per_cm3": 5.4, "formation_energy_eV_per_atom": -0.162, "band_gap_eV": 1.15, "least_direct_gap_eV": 1.15, "magnetic_order": "none"}, "structure": {"cell": {"a": 6.166}, "sites": [["Cu", "4a", 0, 0, 0], ["I", "4c", 0.25, 0.25, 0.25]], "relaxed_in": "BEEF-vdW", "starting_structure": "a measured one from the Crystallography Open Database", "before_relaxation": {"space_group": "F-43m", "cell": {"a": 6.054}, "sites": [["Cu", "4a", 0, 0, 0], ["I", "4c", 0.25, 0.25, 0.25]]}}, "measured": ["Measured at an unlisted temperature: a = 6.054 Å (Hull and Keen, Physical Review B, 1994; COD 9013920). The relaxed volume is 5.7% larger."], "notes_on_the_results": {"notes": ["Relaxed CuI: space group F-43m, 2 atoms in the primitive cell, 29.31 Å³ per atom, 5.40 g/cm³", "Neighbours: Cu has 4 I at 2.67 Å [CuI₄ tetrahedron]. I has 4 Cu at 2.67 Å.", "Formation energy: −0.162 eV per atom, from fcc Cu (space group Fm-3m) and solid I₂ (space group Cmce).", "Magnetism: no moments. No lower state came from starting with parallel or opposed spins.", "Band gap (BEEF-vdW): 1.15 eV, direct, at Γ. Spin–orbit coupling, which is left out, may narrow this gap. In our tests on 207 iodides, pooled over methods from PBE and r²SCAN to hybrids and G₀W₀, it took 0.2 eV off the gap in the median, and up to 0.5."]}, "run_times": {"this_calculation": ["VASP, BEEF-vdW single point, 4 runs: from 8 s (2 atoms, 4×4×4 k-mesh, light settings) to 54 s (4 atoms, 32 k-points, spin-polarised, light settings) on 16 vCPUs (AMD EPYC), summing to 89 s.", "The learned potential PET-OMat, finite-difference Hessian to precondition DFT's relaxation (2 atoms): 10 s on 4 vCPUs (AMD EPYC).", "VASP, BEEF-vdW relaxation (2 atoms, 5×5×5 k-mesh, 3 steps): 25 s on 16 vCPUs (AMD EPYC).", "VASP, BEEF-vdW single point with band energies (2 atoms, 6×6×6 k-mesh, bands at 47 k-points): 17 s on 16 vCPUs (AMD EPYC).", "Together these used 36 vCPU-minutes."]}}